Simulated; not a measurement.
{"formula": "K2MgCr2O8·2H2O", "space_group": "P-1", "property": "elastic stiffness", "method": {"name": "r²SCAN, from the stresses under strains of about 1% with the atoms relaxed, at 0 K", "program": "dft", "known_error": "In our tests of r²SCAN on semiconductors and insulators without moments, the bulk modulus was typically 6% from the measured one (167 crystals), and the shear modulus 4%, mostly too high (57)."}, "notes": ["The constants are the independent ones, in Voigt's notation, with x along a and y in the plane of a and b.", "The first three moduli are a polycrystal's, as Hill's means of Reuss's and Voigt's bounds, and they give the sound speeds and the Debye temperature. The hydrostatic bulk modulus is a single crystal's, in the limit of zero pressure. The minimum conductivity is Cahill's estimate of what vibrations alone would carry in the same solid fully disordered, at high temperature, and isn't the crystal's.", "An elastically stable crystal can still have unstable vibrations.", "The remaining notes are on the crystal's structure and ground state.", "In a chromate or an alkali metal's vanadate, the gap in r²SCAN can be too wide, as four were by 15 to 23% in our tests."], "values": {"bulk_modulus_GPa": 41.9, "shear_modulus_GPa": 20.4, "young_modulus_GPa": 52.7, "poisson_ratio": 0.29, "elastically_stable": true, "elastic_constants_GPa": {"C11": 94.3, "C12": 31.3, "C13": 18.1, "C22": 80.3, "C23": 22.6, "C33": 77.4, "C44": 16.4, "C55": 14.7, "C66": 22.5, "C14": 6.1, "C15": 1.1, "C16": -7.8, "C24": 8.9, "C25": 0.4, "C26": 11.0, "C34": 6.0, "C35": -4.5, "C36": 2.3, "C45": 1.8, "C46": 1.5, "C56": 4.6}, "density_g_per_cm3": 2.65, "hydrostatic_bulk_modulus_GPa": 39.8, "bulk_modulus_bounds_GPa": [39.8, 44.0], "shear_modulus_bounds_GPa": [18.2, 22.7], "universal_anisotropy_index": 1.4, "bulk_over_shear_modulus": 2.05, "young_moduli_along_x_y_z_GPa": [72.6, 56.8, 67.3], "linear_compressibilities_along_x_y_z_per_TPa": [6.06, 8.92, 10.1], "longitudinal_sound_speed_km_per_s": 5.11, "transverse_sound_speed_km_per_s": 2.78, "mean_sound_speed_km_per_s": 3.1, "debye_temperature_K": 401, "minimum_lattice_thermal_conductivity_W_per_m_K": 1.1}, "measured": ["Measured: density 2.59 g/cm³ (triclinic)."], "structure": {"cell": {"a": 5.648, "b": 6.416, "c": 7.514, "alpha": 110.78, "beta": 95.21, "gamma": 109.91}, "sites": [["K", "2i", 0.3413, 0.7039, 0.2399], ["Mg", "1a", 0, 0, 0], ["Cr", "2i", 0.3304, 0.6608, 0.7643], ["O", "2i", 0.0462, 0.9867, 0.2695], ["O", "2i", 0.1166, 0.7104, 0.893], ["O", "2i", 0.228, 0.366, 0.6302], ["O", "2i", 0.3652, 0.8064, 0.6268], ["O", "2i", 0.3889, 0.2511, 0.0832], ["H", "2i", 0.0741, 0.1404, 0.6994], ["H", "2i", 0.1108, 0.1375, 0.3896]], "relaxed_in": "r²SCAN", "starting_structure": "a measured one from the Crystallography Open Database"}, "ground_state": {"method": "r²SCAN", "program": "dft", "energy_above_hull_meV_per_atom": 0, "magnetic_order": "none"}, "run_times": {"this_property": ["r²SCAN relaxation in a fixed cell for the elastic constants, 13 runs (19 atoms, 100 k-points): from 15 s (4 steps) to 29 s (6 steps) on 16 vCPUs (AMD EPYC), summing to 4.9 min."]}}